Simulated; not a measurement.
{"formula": "Hf2Zn2Al", "space_group": "Cmmm", "property": "optical response and colour of a metal", "method": {"name": "r²SCAN", "program": "dft", "known_error": "In our tests on 21 metals, its reflectance near 633 nm missed the measured one by 4 percentage points in the median, but by 19 to 28 in copper, TiN and AuAl₂, and in an earlier test by 38 in VN."}, "notes": ["The spectrum is that of independent particles, without local fields or spin–orbit coupling. The free electrons' damping isn't calculated, but taken as 0.1 eV. The transitions between bands are smeared by 0.1 eV, and their lifetimes, which would smooth peaks and dips, are left out.", "A reflectance is a flat surface's at normal incidence, and the colour is that of its mirror reflection in daylight. They and ε are means over polarisations. The film is free-standing and has that mean ε, and the sunlight is AM1.5G. The sphere is far smaller than the wavelength, and a value for a range is a mean over photon energy.", "The lowest plasmon is taken as the first energy at which ε₁ rises through zero with an ε₂ under 2, or under 5 if that zero is sharp. The strongest peak of energy loss can lie far higher. Over 8 eV ε₁ often grazes zero, so the plasmon can be many eV wide, and another zero could have counted. Its energy hasn't been tested against measurement."], "values": {"unscreened_plasma_energy_of_free_electrons_eV": 3.6, "least_unscreened_plasma_energy_over_polarisations_eV": 2.91, "polarisation_of_plasmon_and_onset": "along c", "lowest_plasmon_eV": 16.3, "interband_onset_eV": null, "reflectance_percent": {"450 nm": 51, "550 nm": 50, "633 nm": 54, "650 nm": 55}, "permittivity_at_633_nm": {"ε1": -1.2, "ε2": 19}, "interband_ε2": {"0.5 eV": 49, "0.75 eV": 47, "1 eV": 43, "1.25 eV": 30, "1.5 eV": 24, "2 eV": 18, "3 eV": 14, "5 eV": 10}, "plasmonic_quality_−ε1/ε2_at_633_nm": 0.06, "colour_CIELAB": {"L*": 77, "a*": 3, "b*": 0, "C*": 3}, "sunlight_absorbed_by_an_opaque_piece_percent": 43, "daylight_through_a_10_nm_film_percent": 26, "width_of_hyperbolic_range_eV": 0.0, "absorption_of_a_small_sphere_in_water_um2_per_um3": {"400 to 700 nm": 15, "700 to 1350 nm": 5.2}, "mean_interband_ε2_from_800_to_2500_nm": 38}, "structure": {"cell": {"a": 4.236, "b": 13.199, "c": 3.084}, "sites": [["Hf", "4i", 0, 0.1162, 0], ["Zn", "4j", 0, 0.3005, 0.5], ["Al", "2c", 0.5, 0, 0.5]], "relaxed_in": "r²SCAN", "starting_structure": "a calculated one from the Alexandria database"}, "ground_state": {"method": "r²SCAN", "program": "dft", "energy_above_hull_meV_per_atom": 26, "magnetic_order": "none"}, "notes_on_the_results": {"notes": ["The free electrons' plasma energy is 3.60 eV (3.2 along a, 2.9 along b and 4.5 along c). The plasmon is given for light polarised along c, where the crystal conducts best. That polarisation's ε₁ first rises through zero at 2.39 eV, but with an ε₂ of 14 that is too damped to count as a plasmon. The lowest zero that is sharp, or has little loss, is the plasmon at 16.30 eV.", "Up to 8 eV, the mean ε₂ of the transitions between bands has a local peak of 11 at 4.7 eV. For light polarised along c, the ε₂ of the transitions between bands is already over 1 at 0.3 eV, the lowest energy that is looked at, so no onset is given. A clear window, in which it stays under 1 just above the plasmon, is looked for only where the plasmon lies under 5 eV.", "At 633 nm, by axis, ε is 2.4 + 17i along a, −0.16 + 20i along b and −5.9 + 20i along c. Depending on the polarisation, it reflects 48% along a, 54% along b and 60% along c, a contrast of 12 points.", "The absorption of a small sphere of it in water has no strong, clear peak between 0.5 and 5 eV, but rises to 47 μm² per μm³ by 5 eV. The sphere's plasmon needs ε₁ near −3.5 and a small ε₂.", "From 1.70 eV to 2.85 eV, ε₁ is negative for one polarisation and positive for another, and that is the widest of several such stretches. But to count as hyperbolic it has to be larger in size than ε₂ in both, and no such range is 0.05 eV wide. Within that stretch it comes nearest at 2.19 eV, where ε is 3.2 + 16i along a, 0.03 + 20i along b and −2.9 + 15i along c."]}, "run_times": {"this_property": ["r²SCAN single point with independent-particle optics (5 atoms, 672 k-points, 336-point k-mesh for the optics, 78 bands, k·p interpolation between the k-points): 52 s on 4 vCPUs (AMD EPYC)."]}}